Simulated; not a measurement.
{"material": "amorphous Ge₂₀Te₆₇S₁₃", "family": "selector and phase-change alloys", "design": {"base": "Te", "second": "S", "second_percent": 13, "third": "Ge", "third_percent": 20, "fourth": null, "fourth_percent": 0}, "nominal_atomic_percent": {"Ge": 20.0, "S": 13.0, "Te": 67.0}, "method": "One cell of this glass, which learned potentials quenched from the melt and DFT then relaxed. One cell's values scatter about the glass's. The melts were cooled under a load, which was chosen to bring six trial glasses near their measured densities. So fast a quench leaves more disorder than a real glass has, and the composition may really crystallise or unmix. VASP then calculated the cells in r²SCAN+rVV10 at one k-point, without spin. A cell counts as relaxed if no force is over 0.15 eV/Å. A learned potential proposes how the ions follow a strain or a field, and directions in which it slides are pinned. That can leave one cell's modulus a fifth too high. The moduli are Voigt's averages, an upper bound. Neighbours are counted within 0.4 Å of the sum of their covalent radii but not across four-membered rings, and their means are over the atoms. The mean bond length averages each kind of bond's median. The formation energy is from the elements' crystals and molecules, whose runs had their own cutoff and k-meshes, with no correction. The electrons' responses are plain r²SCAN's. The spectrum is of independent electrons on a finer mesh, with the empty bands raised by HSE06's shift. Tauc's line is fitted where α is 100,000 to 400,000 per cm. The index is at 1550 nm, from that spectrum alone. The index leaves out the defects' absorption, below the Tauc gap or under 0.25 eV in r²SCAN. A nearly gapless cell's index can be a fifth from the others'.", "check_against_measurements": {"summary": "Against measurements on chalcogenide films and glasses, this method's mean error, and its root-mean-square error in a change, were: density 3% low and 4% (32 cases, and 1 with no value); Young's modulus 14% low and 20% (32 cases); index 7% high and 11% (18 cases); dielectric constant κ 4% high and 24% (8 cases, and 2 with no value); Tauc gap 22% low and 29% (27 cases). Over amorphous materials of all sorts, they were 1% high and 2% for 50 bond lengths, and 1% high and 13% for 53 coordination numbers. Between like materials the Tauc gap did no better than predicting no change. There were too few cases to judge dielectric constant κ. No formation energy or thermal conductivity was compared.", "properties": {"density": {"bar": "met", "least_change_taken_as_resolved": "10%"}, "Young's modulus": {"bar": "missed, with an error in a change of 20%, against a bar of 13% and 44% for predicting no change", "least_change_taken_as_resolved": "22%"}, "refractive index": {"bar": "missed, with an error in a change of 11%, against a bar of 3.5% and 22% for predicting no change", "least_change_taken_as_resolved": "13%"}, "mean bond length": {"bar": "missed, with an error in a change of 2.7% among films, against a bar of 2% and 22% for predicting no change", "least_change_taken_as_resolved": "4%"}, "mean coordination number": {"bar": "missed, with an error in a change of 13% (15% among films), against a bar of 10% and 69% for predicting no change", "least_change_taken_as_resolved": "17%"}}, "failed": {"Tauc gap, between like materials": "an error in a change of 29%, against a bar of 9% and 24% for predicting no change"}}, "atoms_in_the_cell": {"Ge": 20, "S": 13, "Te": 67}, "density_g_per_cm3": 5.093, "youngs_modulus_gpa": 20.063, "mean_coordination": 2.56, "mean_bond_length_angstrom": 2.635, "formation_energy_ev_per_atom": 0.015, "refractive_index": 4.013, "tauc_gap_ev": 0.659, "bulk_modulus_gpa": 15.843, "shear_modulus_gpa": 7.783, "hse06_gap_between_levels_at_gamma_ev": 0.553, "failures": ["It gave no response to a field. Its Born charges missed their sum rule by over 0.1 e an atom, as a stalled run's can, and it is left out."], "structure_from_the_learned_potential": {"cubic_cell_side_angstrom": 14.966, "positions_angstrom": {"Ge": [[0.231, 10.001, 12.85], [7.333, 14.619, 10.548], [9.228, 9.096, 8.419], [1.916, 0.469, 5.897], [9.846, 4.148, 0.508], [3.357, 13.437, 8.472], [8.625, 6.212, 10.262], [6.484, 10.666, 2.746], [12.563, 9.075, 10.654], [4.978, 11.676, 10.915], [6.04, 0.586, 8.66], [14.579, 1.988, 3.606], [10.538, 13.164, 0.836], [11.687, 6.449, 8.42], [2.924, 3.298, 3.804], [5.827, 9.22, 14.285], [1.035, 6.339, 13.497], [5.693, 4.541, 9.013], [12.054, 4.376, 1.645], [4.242, 14.601, 3.303]], "S": [[14.725, 0.989, 5.612], [7.533, 7.733, 9.029], [13.023, 9.355, 12.829], [5.178, 13.938, 7.331], [3.313, 2.207, 5.767], [1.673, 14.838, 8.045], [13.095, 6.99, 10.079], [2.611, 13.746, 4.631], [3.838, 13.624, 10.643], [10.942, 8.214, 7.275], [10.075, 5.042, 9.047], [2.555, 11.406, 8.062], [7.199, 4.556, 10.708]], "Te": [[12.523, 13.603, 6.557], [13.222, 11.246, 3.147], [8.817, 9.452, 4.319], [7.986, 13.339, 1.574], [5.883, 2.354, 13.283], [7.479, 12.047, 10.284], [1.675, 8.163, 11.757], [13.915, 3.607, 14.96], [13.19, 5.031, 6.844], [1.305, 1.07, 11.66], [13.521, 13.305, 13.673], [3.092, 1.539, 1.793], [5.768, 4.737, 6.295], [14.374, 8.148, 5.786], [13.353, 0.75, 11.816], [4.745, 4.927, 3.279], [10.285, 12.997, 13.176], [8.05, 5.78, 1.383], [11.869, 12.676, 8.996], [8.276, 9.986, 14.617], [2.54, 4.268, 12.95], [1.819, 6.781, 0.968], [6.609, 14.649, 13.019], [8.246, 5.809, 5.764], [6.439, 2.372, 1.043], [10.093, 9.89, 10.794], [13.474, 5.712, 13.308], [5.753, 7.236, 12.574], [11.446, 2.902, 6.889], [9.667, 3.697, 4.804], [8.223, 10.834, 6.732], [4.382, 2.348, 9.622], [8.212, 13.988, 4.253], [9.83, 7.95, 1.326], [0.653, 3.411, 10.096], [12.932, 3.008, 10.076], [14.733, 8.497, 1.589], [10.241, 4.248, 12.913], [12.021, 2.195, 3.173], [1.395, 13.726, 13.686], [2.427, 7.548, 5.755], [12.528, 0.017, 0.805], [12.12, 6.568, 2.97], [4.788, 10.643, 5.033], [4.702, 12.87, 1.505], [11.138, 11.508, 5.023], [2.43, 10.005, 3.565], [11.558, 10.786, 0.882], [4.221, 9.958, 9.071], [4.703, 5.387, 14.314], [5.055, 8.562, 1.712], [0.574, 4.366, 3.786], [6.241, 0.96, 4.417], [3.827, 6.292, 9.652], [4.316, 11.188, 13.387], [5.341, 7.947, 5.718], [0.937, 10.719, 0.296], [9.106, 1.713, 1.06], [9.595, 0.726, 9.748], [2.34, 5.403, 7.522], [13.908, 10.704, 9.095], [0.475, 0.393, 1.695], [0.519, 12.083, 11.292], [0.339, 10.694, 5.401], [8.04, 1.424, 7.287], [9.76, 6.98, 12.466], [10.434, 0.748, 12.563]]}}, "structure_relaxed_by_dft": {"cubic_cell_side_angstrom": 15.032, "positions_angstrom": {"Ge": [[0.276, 10.028, 12.912], [7.439, 14.481, 10.491], [9.308, 9.248, 8.492], [1.839, 0.663, 5.942], [9.912, 3.91, 0.317], [3.33, 13.662, 8.444], [8.75, 6.363, 10.379], [6.481, 10.353, 3.148], [12.674, 9.113, 10.692], [4.812, 11.71, 10.894], [6.214, 0.501, 8.612], [14.555, 2.102, 3.583], [10.375, 13.183, 1.265], [11.723, 6.569, 8.42], [2.773, 3.546, 3.945], [5.919, 9.347, 14.267], [1.241, 6.361, 13.717], [5.822, 4.73, 9.13], [12.105, 4.123, 1.478], [4.166, 0.06, 3.307]], "S": [[14.714, 1.15, 5.625], [7.619, 7.901, 9.179], [13.138, 9.369, 12.873], [5.153, 14.072, 7.261], [3.153, 2.45, 5.89], [1.626, 0.038, 8.091], [13.077, 6.99, 10.154], [2.66, 14.063, 4.65], [3.864, 13.751, 10.618], [11.021, 8.396, 7.312], [10.092, 5.193, 9.03], [2.451, 11.688, 7.926], [7.366, 4.631, 10.761]], "Te": [[12.797, 13.548, 6.391], [13.427, 11.153, 2.98], [8.747, 9.674, 4.389], [7.143, 12.711, 2.008], [5.982, 2.237, 13.097], [7.363, 11.877, 10.253], [1.771, 8.184, 11.898], [14.047, 3.502, 14.876], [13.233, 5.123, 6.88], [1.234, 1.064, 11.673], [13.471, 13.322, 13.744], [2.907, 1.906, 1.863], [5.835, 4.941, 6.42], [14.322, 7.959, 5.643], [13.351, 0.561, 11.669], [4.9, 4.75, 3.324], [10.426, 13.032, 13.536], [8.145, 5.514, 1.355], [12.213, 12.468, 8.806], [8.368, 9.97, 14.664], [2.643, 4.2, 13.196], [2.211, 6.848, 1.071], [6.724, 14.594, 12.956], [8.267, 6.041, 5.699], [6.479, 2.229, 0.824], [10.263, 10.093, 10.798], [13.722, 5.929, 13.639], [5.847, 7.24, 12.691], [11.365, 3.061, 6.81], [9.684, 3.918, 4.763], [8.163, 11.003, 6.854], [4.627, 2.376, 9.523], [7.823, 14.147, 4.824], [9.943, 7.677, 1.334], [0.613, 3.582, 10.574], [12.993, 3.051, 10.209], [0.058, 8.565, 1.684], [10.492, 4.278, 12.815], [11.98, 2.069, 3.175], [1.376, 13.711, 13.738], [2.408, 7.509, 5.898], [12.551, 14.908, 0.901], [12.229, 6.377, 2.734], [4.744, 10.785, 5.141], [4.5, 13.341, 1.412], [11.33, 11.798, 4.751], [2.345, 9.962, 3.52], [11.563, 10.809, 0.805], [3.865, 10.063, 9.046], [4.899, 5.299, 14.393], [4.95, 8.753, 1.637], [0.382, 4.562, 3.811], [6.296, 1.347, 4.157], [3.885, 6.337, 9.942], [4.274, 11.263, 13.412], [5.304, 8.003, 5.864], [0.952, 10.885, 0.266], [9.1, 1.482, 0.905], [9.833, 0.357, 9.814], [2.417, 5.439, 7.758], [14.252, 10.534, 9.123], [0.422, 0.494, 1.66], [0.643, 12.066, 11.328], [0.263, 10.547, 5.355], [8.362, 0.86, 7.144], [9.823, 6.996, 12.674], [10.449, 0.709, 12.603]]}}, "run_times": ["melt and quench on a learned NEP in LAMMPS, and an anneal on PET-MAD-S 1.6, 6 runs (100 atoms): 1,274 to 1,380 s each on 4 vCPUs (AMD EPYC).", "r²SCAN+rVV10 relaxation in VASP, 6 runs (100 atoms): 1,036 to 2,073 s each on 16 vCPUs (AMD EPYC, Intel Xeon).", "r²SCAN response to a field in VASP, 2 runs (100 atoms): 2,952 to 6,886 s each on 16 vCPUs (AMD EPYC).", "r²SCAN+rVV10 elastic constants in VASP, 6 runs (100 atoms): 1,084 to 1,843 s each on 16 vCPUs (AMD EPYC, Intel Xeon).", "HSE06 levels in VASP, 4 runs (100 atoms): 237 to 325 s each on 16 vCPUs (AMD EPYC, Intel Xeon).", "r²SCAN optical spectrum in VASP, 4 runs (100 atoms): 706 to 989 s each on 16 vCPUs (AMD EPYC).", "r²SCAN response to a field in VASP, with no result, 2 runs: 119 to 6,961 s each on 16 vCPUs (AMD EPYC, Intel Xeon).", "r²SCAN+rVV10 force constants in VASP (100 atoms): 766 s on 16 vCPUs (Intel Xeon)."]}